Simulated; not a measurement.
{"formula": "Sr5Pd4", "space_group": "C2/m", "property": "magnetic ground state among collinear orders", "method": {"name": "r²SCAN", "program": "dft", "known_error": "On metals with no moment on V to Ni or in an f shell in our tests, it told rightly whether a magnet has a net moment or is an antiferromagnet in 4 of 7, gave moments to 7 of 18 that have no magnetic order, and made weak magnets' moments several times too large. Its competing phases and elements may have used any of our builds. Put on one zero, their energies agreed within 0.13 meV per atom in nine of ten, but about one magnetic run in fifty ended in another state."}, "notes": ["This is the lowest state found from two collinear starts."], "caution": "Some of these results are doubtful; see the notes after them.", "structure": {"cell": {"a": 11.49, "b": 4.205, "c": 11.646, "beta": 105.48}, "sites": [["Sr", "2a", 0, 0, 0], ["Sr", "4i", 0.1121, 0, 0.401], ["Sr", "4i", 0.2152, 0, 0.7941], ["Pd", "4i", 0.4013, 0, 0.3975], ["Pd", "4i", 0.4953, 0, 0.199]], "relaxed_in": "r²SCAN", "starting_structure": "a calculated one from the Alexandria database"}, "values": {"magnetic_order": "ferromagnetic", "kind_of_order_is_decided_in_this_method": false, "net_moment_μB_per_formula_unit": 0.31, "magnetisation_T": 0.013, "spin_polarisation_at_fermi_level_percent": -33}, "ground_state": {"method": "r²SCAN", "program": "dft", "energy_above_hull_meV_per_atom": 22}, "notes_on_the_results": {"notes": ["The polarisation is averaged over about 0.1 eV, and is negative since it favours the minority spin.", "Another structure of this formula, one built by analogy with a form of Sr₅Pt₄, in space group Pnma, lies 17 meV per atom below the crystal.", "The magnetic order is undecided, since no order with opposed spins was tried. The values are for parallel spins. The moment lies between the atoms. DFT often gives a metal weak moments that the real one lacks, so this one's may not be real."]}}